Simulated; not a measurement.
{"material": "AlN with Y on 16.7% of the cation sites, as a (0001) film at +2% biaxial strain", "series": ["AlN with 8 X on cation sites, in a cell of 48 formula units, as a film at +2% strain: the element X changes", "AlN with n Y on cation sites, in a cell of 48 formula units, as a film at +2% strain: the number n changes", "AlN with 8 Y on cation sites, in a cell of 48 formula units, as a film: the strain changes", "Wurtzites with 8 Y on cation sites, in a cell of 48 formula units, as a film at +2% strain: the host changes"], "method": "Plane-wave PAW DFT in our DFT code, with static nuclei, in a neutral periodic cell of 48 formula units, Al40Y8N48. Structures were searched with the learned potential PET-MAD, which also proposed the steps, and relaxed on r²SCAN+rVV10's forces at the k-point (¼, ¼, ¼). Values in r²SCAN, PBEsol and LDA are each relaxed again in that functional, on its own lattice, and HSE06's are single points on the r²SCAN+rVV10 structures. Energies, gaps and charges are taken on four k-points that include Γ, after a search for lower electronic states, which also tries spin in the main method, and in the others if the gap is narrow. A gap is between the last filled and the first empty level there, a defect's included. The smooth cutoff is centred at 570 eV, or 510 eV in HSE06. The film is a bulk cell with no surfaces, whose plane is held at this strain from the same composition's stress-free wurtzite phase (positive is tensile). Its height is free. The cations are in one fixed quasi-random arrangement. Coordinations are Hoppe's effective ones, with their weighted bond lengths. The dopants' and vacancies' sites aren't searched again in the reversed state, so it can differ in energy. Uniform reversal is a climbing elastic band on which the columns of atoms along c are held in step. The atoms are otherwise free. A barrier is its top over the starting state. That top wasn't tested for a second unstable direction, so a lower way may lie beside it. The polarisation is half the charge that a reversal moves along c, by Berry phases. Those phases, and the images' and the reversed state's energies, are at (¼, ¼, ¼). The steepest slope is the field along c at which the band's own path would run downhill throughout. Nothing is relaxed in a field, so it only estimates the intrinsic coercive field. Real films switch by nuclei and moving walls, at lower fields. The free path holds no atoms, and its barrier depends on the cell's size. It was searched with PET-MAD, on which its way between the saddles rests. The other methods have only the saddle that is highest in the main one.", "known_errors": ["The checks against measurements give mean differences, for r²SCAN+rVV10 unless another method is named. Our marks were set beforehand. A value's is in brackets, and changes between compositions or stresses have to be within 50% of their size, with 80% going the right way.", "The polarisation, against the remanent one of AlScN, AlBN, AlYN, AlGdN, GaScN and ZnMgO films: 7% off on 15 values (mark 10%); the changes are 37% off; 6 of 6 go the right way. This met our marks.", "The steepest slope of a uniform reversal's energy against its polarisation, in stress-free cells, against alloy films' coercive fields: 4.0 times as large on 9 values (mark 50%). This missed our marks. In clamped AlScN it's 6 times. Films switch by nuclei and moving walls.", "That slope's relative changes, against those of coercive fields: the changes are 39% off; 12 of 14 go the right way. This met our marks.", "Barriers have no measured values. Other dopants weren't checked, nor the effects of vacancies.", "VASP's r²SCAN+rVV10 differs by 1% on 6 barriers (of 228 meV per formula unit on average).", "In undoped crystals, on 24 barriers (of 409 meV per formula unit on average), the differences from the RPA are 3% for r²SCAN+rVV10, 4% for r²SCAN, 8% for PBEsol, 4% for LDA and 2% for HSE06.", "The free path is searched twice, the second time harder, and the lower sound one is kept. ", "Our DFT code warns that the Berry phases' mesh is coarse, but 2×2×4 k-points changed 7 polarisations by 0.2% at most.", "Another quasi-random arrangement of the dopants changed 12 uniform barriers by 4% on average, and 19 meV per formula unit at most."], "starting_state": {"r²SCAN+rVV10": {"a_A": 3.288, "c_A": 4.991, "c_over_a": 1.518, "mean_u": 0.3944, "least_and_most_buckling_of_a_column_A": [0.13, 0.64], "volume_per_cation_site_A3": 23.37, "by_element": {"Al": {"coordination": 3.9, "bond_A": 1.924, "bader_charge_e": 2.49}, "Y": {"coordination": 4.2, "bond_A": 2.232, "bader_charge_e": 1.99}, "N": {"coordination": 3.7, "bond_A": 1.942, "bader_charge_e": -2.4}}, "mean_stress_in_the_plane_GPa": 6.8}, "gap_eV": {"r²SCAN+rVV10": 3.73, "HSE06": 4.45}}, "uniform_reversal": {"by the layered hexagonal structure": {"motion": "Each buckled layer flattens, and buckles the other way.", "barrier_meV_per_formula_unit": {"r²SCAN+rVV10": 277.3, "r²SCAN": 283.3, "PBEsol": 235.0, "LDA": 238.9, "HSE06": 270.9}, "polarisation_uC_per_cm2": {"r²SCAN+rVV10": 109.7, "r²SCAN": 109.8, "PBEsol": 107.9, "LDA": 109.3}, "steepest_slope_as_a_field_there_and_back_MV_per_cm": {"r²SCAN+rVV10": [25.6, 25.6], "r²SCAN": [26.0, 25.8], "PBEsol": [22.4, 22.4], "LDA": [23.2, 23.3]}, "reversed_state's_energy_meV_per_formula_unit": {"r²SCAN+rVV10": 3.1, "r²SCAN": 3.0, "PBEsol": 2.6, "LDA": 2.9}, "r²SCAN+rVV10": {"anions'_mean_travel_against_the_cations_A": 1.054, "effective_charge_of_an_anion_over_that_travel_e": -3.04, "images": {"charge_switched_uC_per_cm2": [0.0, 7.0, 17.5, 33.4, 55.5, 81.7, 110.0, 136.9, 162.8, 185.4, 201.8, 212.5, 219.4], "energy_meV_per_formula_unit": [0.0, 12.6, 49.4, 108.5, 184.2, 250.6, 277.2, 253.2, 189.9, 114.0, 53.1, 15.9, 3.1], "largest_force_left_eV_per_A": 0.03}}, "top": {"r²SCAN+rVV10": {"a_A": 3.288, "c_A": 4.538, "c_over_a": 1.38, "mean_u": 0.5002, "least_and_most_buckling_of_a_column_A": [-0.02, 0.01], "volume_per_cation_site_A3": 21.25, "by_element": {"Al": {"coordination": 3.7, "bond_A": 1.885, "bader_charge_e": 2.51}, "Y": {"coordination": 4.6, "bond_A": 2.188, "bader_charge_e": 1.95}, "N": {"coordination": 3.5, "bond_A": 1.904, "bader_charge_e": -2.42}}, "mean_stress_in_the_plane_GPa": -14.4}, "gap_eV": {"r²SCAN+rVV10": 2.47, "HSE06": 3.17}}}}, "lowest_free_path_found": {"search": "PET-MAD relaxed 10 paths, towards 1 reversed state. The one that was kept, by its r²SCAN+rVV10 top, began as the route by the layered hexagonal structure, taken by single columns. It has 19 high summits in PET-MAD, of which r²SCAN+rVV10 refined 1.", "barrier_meV_per_formula_unit": {"r²SCAN+rVV10": 59.0, "r²SCAN": 56.7, "PBEsol": 56.2, "LDA": 58.4, "HSE06": 56.5}, "r²SCAN+rVV10": {"barrier_eV_per_cell": 2.83, "barrier_over_the_lowest_uniform_one": 0.21, "columns_at_the_top": {"under a fifth of the way": 12, "on their way": 1, "over four fifths of the way": 11}}, "top": {"r²SCAN+rVV10": {"a_A": 3.288, "c_A": 5.032, "c_over_a": 1.53, "mean_u": 0.488, "least_and_most_buckling_of_a_column_A": [-0.63, 0.64], "volume_per_cation_site_A3": 23.56, "by_element": {"Al": {"coordination": 3.9, "bond_A": 1.918, "bader_charge_e": 2.49}, "Y": {"coordination": 4.1, "bond_A": 2.23, "bader_charge_e": 1.99}, "N": {"coordination": 3.6, "bond_A": 1.934, "bader_charge_e": -2.4}}, "mean_stress_in_the_plane_GPa": 5.8}, "gap_eV": {"r²SCAN+rVV10": 3.44, "HSE06": 4.1}}}, "changes": {"from": "AlN with Y on 16.7% of the cation sites, as a (0001) film at 0% biaxial strain", "the barrier to uniform reversal by the layered hexagonal structure, in meV per formula unit": {"r²SCAN+rVV10": -121.9, "r²SCAN": -118.8, "PBEsol": -120.3, "LDA": -125.4, "HSE06": -119.8, "methods_agree_on_the_sign": "yes"}, "the barrier on the lowest free path found, in meV per formula unit": {"r²SCAN+rVV10": -1.7, "r²SCAN": 0.3, "PBEsol": -5.1, "LDA": -5.9, "HSE06": 0.4, "methods_agree_on_the_sign": "too close to tell"}, "the polarisation that reverses by the layered hexagonal structure, in μC/cm²": {"r²SCAN+rVV10": -10.5, "r²SCAN": -10.3, "PBEsol": -11.1, "LDA": -11.4, "methods_agree_on_the_sign": "yes"}}, "r²SCAN+rVV10_structure_at_the_top_by_the_layered_hexagonal_structure": {"cell_A": [[9.865, 0.0, 0.0], [0.0, 11.391, 0.0], [0.0, 0.0, 9.076]], "fractional_positions": {"Al": "0.9993 0.0030 0.9699; 0.1583 0.2449 0.9704; 0.9967 0.1624 0.2223; 0.1640 0.4080 0.2040; 0.9938 0.0015 0.4780; 0.1542 0.2483 0.4755; 0.9946 0.1660 0.7251; 0.1571 0.4050 0.7391; 0.0049 0.5033 0.9574; 0.1570 0.7584 0.9711; 0.0061 0.6747 0.2178; 0.1607 0.9268 0.2084; 0.9981 0.5039 0.4921; 0.1554 0.7562 0.4754; 0.9963 0.6692 0.7304; 0.1568 0.9244 0.7379; 0.3284 0.0022 0.9722; 0.5017 0.2458 0.9853; 0.3262 0.1727 0.2083; 0.5045 0.4013 0.2157; 0.5045 0.2441 0.4609; 0.3276 0.1650 0.7388; 0.3323 0.4881 0.9727; 0.4981 0.7522 0.9647; 0.4963 0.9284 0.2244; 0.5039 0.7555 0.4837; 0.5027 0.9230 0.7230; 0.8336 0.2540 0.9642; 0.6703 0.1616 0.2372; 0.6735 0.9971 0.4757; 0.8346 0.2499 0.4839; 0.6699 0.1607 0.7099; 0.8401 0.4196 0.7253; 0.6715 0.5019 0.9686; 0.8402 0.7487 0.9649; 0.8426 0.9190 0.2352; 0.6747 0.5015 0.4787; 0.8395 0.7509 0.4849; 0.6755 0.6737 0.7252; 0.8390 0.9159 0.7141", "Y": "0.3265 0.0072 0.4747; 0.5140 0.4013 0.7276; 0.3231 0.6618 0.2195; 0.3268 0.4811 0.4685; 0.3270 0.6693 0.7253; 0.6726 0.9999 0.9739; 0.8486 0.4162 0.2249; 0.6685 0.6748 0.2240", "N": "0.9994 0.0051 0.2225; 0.1554 0.2458 0.2093; 0.9969 0.1632 0.4818; 0.1342 0.4025 0.4757; 0.9951 0.0048 0.7256; 0.1607 0.2421 0.7367; 0.9911 0.1662 0.9659; 0.1615 0.4104 0.9680; 0.0334 0.5190 0.2197; 0.1500 0.7697 0.2055; 0.0020 0.6651 0.4850; 0.1426 0.9120 0.4741; 0.0041 0.5020 0.7301; 0.1432 0.7661 0.7410; 0.9985 0.6648 0.9636; 0.1636 0.9259 0.9727; 0.3289 0.0079 0.2140; 0.5020 0.2370 0.2214; 0.3275 0.1979 0.4683; 0.5295 0.4034 0.4649; 0.3266 0.0002 0.7332; 0.4993 0.2162 0.7234; 0.3309 0.1695 0.9784; 0.5038 0.4115 0.9779; 0.3350 0.4656 0.2107; 0.4913 0.7738 0.2227; 0.3278 0.6842 0.4758; 0.5160 0.9149 0.4819; 0.3179 0.4799 0.7308; 0.5189 0.7612 0.7258; 0.3317 0.6607 0.9728; 0.4803 0.9122 0.9657; 0.6700 0.9973 0.2344; 0.8340 0.2314 0.2335; 0.6695 0.1625 0.4735; 0.8364 0.4197 0.4864; 0.6753 0.9985 0.7153; 0.8300 0.2528 0.7143; 0.6704 0.1864 0.9736; 0.8415 0.4178 0.9635; 0.6534 0.4902 0.2115; 0.8562 0.7610 0.2349; 0.6683 0.6663 0.4843; 0.8356 0.9163 0.4767; 0.6899 0.5137 0.7358; 0.8369 0.7537 0.7149; 0.6700 0.6726 0.9646; 0.8569 0.9046 0.9728"}}, "run_times": ["one route's r²SCAN+rVV10 relaxations and elastic bands in our DFT code, with starts and steps from PET-MAD (96 atoms): 729 s on 8 vCPUs (Intel Xeon).", "a search for paths with PET-MAD, and its r²SCAN+rVV10 saddles in our DFT code, 2 runs (96 atoms): 2,665 to 7,023 s each on 16 vCPUs (AMD EPYC, Intel Xeon).", "r²SCAN+rVV10 single points in our DFT code, with a search for lower electronic states and Bader charges (96 atoms): 806 s on 8 vCPUs (Intel Xeon).", "the phases, bands and saddle relaxed again in r²SCAN, in our DFT code, with steps from PET-MAD (96 atoms): 464 s on 8 vCPUs (Intel Xeon).", "r²SCAN single points in our DFT code, with a search for lower electronic states (96 atoms): 180 s on 8 vCPUs (AMD EPYC).", "the phases, bands and saddle relaxed again in PBEsol, in our DFT code, with steps from PET-MAD (96 atoms): 368 s on 8 vCPUs (Intel Xeon).", "PBEsol single points in our DFT code, with a search for lower electronic states (96 atoms): 81 s on 8 vCPUs (AMD EPYC).", "the phases, bands and saddle relaxed again in LDA, in our DFT code, with steps from PET-MAD (96 atoms): 309 s on 8 vCPUs (Intel Xeon).", "LDA single points in our DFT code, with a search for lower electronic states (96 atoms): 54 s on 8 vCPUs (AMD EPYC).", "HSE06 single points in our DFT code, with a search for lower electronic states (96 atoms): 23 s on one H100.", "r²SCAN+rVV10 single points in our DFT code, with a search for lower electronic states and Berry phases (96 atoms): 1,592 s on 8 vCPUs (Intel Xeon).", "r²SCAN single points in our DFT code, with a search for lower electronic states and Berry phases (96 atoms): 514 s on 8 vCPUs (AMD EPYC).", "PBEsol single points in our DFT code, with a search for lower electronic states and Berry phases (96 atoms): 107 s on 8 vCPUs (Intel Xeon).", "LDA single points in our DFT code, with a search for lower electronic states and Berry phases (96 atoms): 123 s on 8 vCPUs (AMD EPYC)."]}